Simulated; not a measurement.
{"formula": "LiAg2US4", "space_group": "P2/m", "property": "relaxed structure and formation energy", "method": {"name": "r²SCAN", "program": "dft", "known_error": "On compounds of Pa to Cm in our tests, with or without rVV10, it missed over 50 measured formation enthalpies by 0.07 to 0.08 eV per atom and 147 volumes by 2.2% on average. Its competing phases and elements may have used any of our builds. Put on one zero, their energies agreed within 0.13 meV per atom in nine of ten, but about one magnetic run in fifty ended in another state."}, "notes": ["A learned potential took the relaxation's first steps, and DFT finished it. No distortion of lower symmetry was looked for, except any that an order of spins or orbitals brings, so the crystal may be unstable against one.", "The values with spin–orbit coupling rest on a further run, with no atom moved and the spins started along c. All the others leave it out. With Pa to Cm we haven't tested the coupling's effect on the formation energy against measurement, and it can differ much between functionals and between programs.", "The hull is built from a list of measured and predicted phases of these elements, in the same method. Most of those were relaxed by a learned potential and then loosely by DFT, which in a few left the potential's cell as it was.", "In our tests the cohesive energies of 22 transition metals missed by 0.4 eV per atom on average, and a compound carries its elements' errors in proportion.", "In our tests the cohesive energies of Th to Cm missed by up to 1 eV per atom.", "A label such as Ag1 counts that element's sites, in the structure's order.", "The formation energy is relative to bcc Li, fcc Ag, α-U and orthorhombic S₈.", "Our list of phases has no other structure of this formula, so none was compared.", "A partly filled 5f shell has several states in r²SCAN, and a calculation can end in one that is up to 0.1 eV per atom above the lowest, with another gap and another ranking of the magnetic orders.", "The moments on uranium are the spins alone, without the orbital moment, which opposes the spin and is usually as large or larger. The real moments on uranium, and their order, may be quite different, or they may vanish.", "Uranium has no stable isotope, so this crystal is radioactive.", "Its gap is called direct or indirect in the zone of the magnetic cell, which is twice as large as the crystal's primitive cell and folds its bands. r²SCAN puts the filled 5f levels of uranium too high and the empty ones too low, so the real gap may be much wider than r²SCAN's.", "Its two gaps alone don't show whether spin–orbit coupling has inverted the bands.", "With spin–orbit coupling a gap in r²SCAN is usually too narrow, unless the bands are inverted, so it needn't be nearer the real one than the gap without.", "r²SCAN can choose the wrong magnetic order, or give one to a crystal that really has none."], "values": {"formation_energy_eV_per_atom": -1.022, "energy_above_hull_meV_per_atom": 25, "cohesive_energy_eV_per_atom": 4.1, "band_gap_eV": 0.26, "gap_is_direct": false, "least_direct_gap_eV": 0.31, "density_g_per_cm3": 6.16, "volume_Å3_per_atom": 19.86, "magnetic_order": "antiferromagnetic", "kind_of_order_is_decided_in_this_method": true, "net_moment_μB_per_formula_unit": 0.0, "formation_energy_with_spin_orbit_eV_per_atom": -1.028, "band_gap_with_spin_orbit_eV": 0.14, "dimensions_of_bonding": 3, "is_polar": false, "nearest_neighbours_Å": {"Li–S": 2.54, "U–S": 2.55, "Ag–S": 2.62}, "neighbours": {"Li": "6 S (2 at 2.54 and 4 at 2.73 Å) [LiS₆ octahedron, angles 85 to 95°]", "Ag1": "6 S (2 at 2.62 and 4 at 2.86 Å) [AgS₆ octahedron]", "Ag2": "6 S (2 at 2.64 and 4 at 2.82 Å) [AgS₆ octahedron]", "U": "6 S (2 at 2.55 and 4 at 2.69 Å) [US₆ octahedron, angles 83 to 97°]", "S1": "1 Li at 2.54 Å, 3 Ag (1 at 2.64 and 2 at 2.86 Å) and 2 U at 2.69 Å", "S2": "1 U at 2.55 Å, 3 Ag (1 at 2.62 and 2 at 2.82 Å) and 2 Li at 2.73 Å"}, "shortest_distances_of_other_pairs_Å": {"Li–Ag": 3.75, "Ag–U": 3.75, "Li–U": 3.84, "Ag–Ag": 3.84}, "lowest_mixture_of_other_formulas": [{"formula": "Ag3US4", "space_group": "P2/c", "share_of_atoms": 0.667, "formation_energy_eV_per_atom": -0.772, "structure_is_by_analogy": true}, {"formula": "Li3US4", "space_group": "P2/c", "share_of_atoms": 0.333, "formation_energy_eV_per_atom": -1.596, "structure_is_by_analogy": true}], "energy_above_that_mixture_meV_per_atom": 25}, "structure": {"cell": {"a": 6.313, "b": 4.037, "c": 6.53, "beta": 107.36}, "sites": [["Li", "1a", 0, 0, 0], ["Ag", "1e", 0.5, 0.5, 0], ["Ag", "1g", 0.5, 0, 0.5], ["U", "1f", 0, 0.5, 0.5], ["S", "2m", 0.2289, 0, 0.7387], ["S", "2n", 0.2373, 0.5, 0.2449]], "relaxed_in": "r²SCAN", "before_relaxation": {"source": "a calculated one from the Alexandria database", "space_group": "P2/m", "cell": {"a": 6.305, "b": 4.021, "c": 6.592, "beta": 107.76}, "sites": [["Li", "1a", 0, 0, 0], ["Ag", "1e", 0.5, 0.5, 0], ["Ag", "1g", 0.5, 0, 0.5], ["U", "1f", 0, 0.5, 0.5], ["S", "2m", 0.2299, 0, 0.7389], ["S", "2n", 0.2347, 0.5, 0.2447]]}}, "notes_on_the_results": {"notes": ["Through its 6 S, Li shares edges with 2 Li, 6 Ag and 4 U, and corners with 6 Ag. Through its 6 S, Ag1 shares edges with 4 Li, 6 Ag and 2 U, and corners with 6 U. Through its 6 S, Ag2 shares edges with 2 Li, 6 Ag and 4 U, and corners with 6 Li. Through its 6 S, U shares edges with 4 Li, 6 Ag and 2 U, and corners with 6 Ag."]}, "run_times": {"relaxation_and_ground_state": ["The learned potential PET-OMat, first guess at the structure, which DFT may not use (8 atoms): 14 s on 4 vCPUs (AMD EPYC).", "r²SCAN single point, 2 runs (8 atoms): 16 s (54 k-points, spin-polarised) and 16 s (280 k-points, light settings) on 4 vCPUs (Intel Xeon).", "r²SCAN single point, 13 runs (spin-polarised): from 7 s (8 atoms, 288 k-points, light settings) to 45 s (16 atoms, 294 k-points) on 16 vCPUs, summing to 3.7 min.", "r²SCAN relaxation (8 atoms, 240 k-points, spin-polarised, 8 steps): 2.2 min on 16 vCPUs (Intel Xeon).", "r²SCAN single point with band energies, 3 runs (16 atoms, spin-polarised): from 24 s (45 k-points, bands at 13 k-points) to 63 s (294 k-points, bands at 161 k-points) on 16 vCPUs (Intel Xeon), summing to 2.2 min.", "r²SCAN+SOC single point with band energies, 2 runs (16 atoms, 45 k-points): 28 s (with a search for the band edges over many further k-points) and 40 s (bands at 13 k-points) on 16 vCPUs.", "Together these used 2.5 vCPU-hours."]}}